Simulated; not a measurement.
{"formula": "Sb", "space_group": "R-3m", "property": "lattice thermal conductivity", "of": {"temperature_K": 300}, "method": {"name": "the phonons' Boltzmann equation with three-phonon, four-phonon and isotope scattering but none by electrons, and wave-like tunnelling between branches, on forces from r²SCAN+rVV10", "program": "The DFT code, phono3py 4.13 and FourPhonon 1.3, with our own scripts for the force constants", "known_error": "In our test of r²SCAN+rVV10 near 300 K on 14 crystals of layers or chains, and none of molecules, it was typically a factor of 1.4 from the measured value, and mostly too high. None of those was a metal or a magnet, or held hydrogen."}, "notes": ["The conductivity is a mean over directions, for the perfect lattice as it is at 0 K, whether or not that survives to this temperature.", "The force constants were fitted to the forces in 86 randomly displaced supercells.", "Across weak bonds the value is the least sure: in three layered crystals, other random supercells moved it by 11 to 24%, and the ratio of the best direction to the worst by up to 37%.", "The strongest bonds set the cubic forces' share, which says little of a loosely held atom.", "The carriers' medians are weighted by the heat that each mode carries, and that of the free path needn't be the product of the other two. These medians follow whichever modes still carry the heat, so more scattering can raise them.", "Branches are counted from the lowest at each wavevector.", "The phonons' mesh has 11,907 wavevectors, and a listed mode's share of the heat is that of all its equivalent wavevectors together. The modes nearest Γ also stand for the longer waves that the mesh misses, so their shares, and those of the lowest frequencies, depend on the mesh. The four-phonon rates are sampled at random, so the lifetime and share of a mode that is scattered mostly that way can be far off.", "Tunnelling between branches is in the conductivity, and is left out of the shares of the heat and of the medians. Tunnelling isn't calculated again for any figure in grains, with one isotope or without four-phonon scattering.", "The grains' walls are taken to scatter every phonon.", "The heat capacity and the diffusivity too are the vibrations' alone.", "The supercells' electrons are smeared by 0.2 eV, which weakens any anomaly that comes from the Fermi surface.", "Wavevectors q are in the reciprocal axes of the conventional cell.", "The values leave out spin–orbit coupling."], "caution": "Some of these results are doubtful; see the notes after them.", "values": {"conductivity_W_per_m_K": 6.1, "conductivity_by_axis_W_per_m_K": {"a": 7.1, "b": 7.1, "c": 3.9}, "isotopically_pure_conductivity_W_per_m_K": 6.1, "conductivity_in_100_nm_grains_W_per_m_K": 4.5, "lattice_thermal_diffusivity_mm2_per_s": 4.6, "isochoric_heat_capacity_MJ_per_m3_K": 1.32, "heat_carriers": {"median_free_path_nm": 34, "median_speed_km_per_s": 1.7, "median_lifetime_ps": 18, "percent_of_heat_capacity_that_carries_half_the_heat": 6.1}, "frequency_below_which_heat_is_carried_cm-1": {"50%": 48, "90%": 82}, "percent_of_heat_by_frequency_cm-1": {"0 to 20": 7, "20 to 40": 23, "40 to 60": 44, "60 to 80": 15, "80 to 100": 2, "100 to 120": 0, "120 to 140": 4, "over 140": 4}, "percent_of_heat_by_branch": {"1": 34, "2": 34, "3": 23, "4": 3, "5": 2, "6": 3}, "modes_that_carry_the_most_heat": [{"branch": 3, "at": "q = (2/21, 1/21, 0)", "equivalent_wavevectors": 12, "frequency_cm-1": 41, "speed_km_per_s": 3.5, "lifetime_ps": 54, "percent_of_heat": 0.9}, {"branch": 3, "at": "q = (2/21, 0, 1/9)", "equivalent_wavevectors": 6, "frequency_cm-1": 30, "speed_km_per_s": 3.3, "lifetime_ps": 110, "percent_of_heat": 0.9}, {"branch": 3, "at": "q = (2/21, 1/21, 1/9)", "equivalent_wavevectors": 12, "frequency_cm-1": 41, "speed_km_per_s": 3.4, "lifetime_ps": 55, "percent_of_heat": 0.8}, {"branch": 3, "at": "q = (1/21, 0, 0)", "equivalent_wavevectors": 6, "frequency_cm-1": 16, "speed_km_per_s": 4.0, "lifetime_ps": 39, "percent_of_heat": 0.7}, {"branch": 3, "at": "q = (0, 0, 1/9)", "equivalent_wavevectors": 2, "frequency_cm-1": 8, "speed_km_per_s": 2.6, "lifetime_ps": 300, "percent_of_heat": 0.6}, {"branch": 3, "at": "q = (1/21, 1/21, 1/9)", "equivalent_wavevectors": 12, "frequency_cm-1": 30, "speed_km_per_s": 3.8, "lifetime_ps": 27, "percent_of_heat": 0.6}, {"branch": 2, "at": "q = (1/21, 0, 0)", "equivalent_wavevectors": 6, "frequency_cm-1": 9, "speed_km_per_s": 2.4, "lifetime_ps": 83, "percent_of_heat": 0.6}, {"branch": 3, "at": "q = (1/21, 1/21, 0)", "equivalent_wavevectors": 6, "frequency_cm-1": 27, "speed_km_per_s": 3.6, "lifetime_ps": 51, "percent_of_heat": 0.5}], "heat_capacity_weighted_anharmonic_linewidth_percent_of_frequency": 1.1, "cubic_forces_at_classical_thermal_displacements_percent_of_harmonic": 22, "four_phonon_percent_of_heat_carrying_phonons_scattering": 17, "tunnelling_percent_of_conductivity": 1}, "measured": ["Measured: thermal conductivity 24 W/(m K) (bulk).", "Measured: thermal conductivity 28.5 W/(m K) (single crystal, in the basal plane, 298 K).", "Measured: thermal conductivity 24 W/(m K) (rhombohedral, single crystal, along c, 298 K).", "Measured: thermal conductivity 24 W/(m K) (rhombohedral, 298 K).", "Measured: thermal conductivity 23.8 W/(m K) (rhombohedral)."], "structure": {"cell": {"a": 4.328, "c": 11.342}, "sites": [["Sb", "6c", 0, 0, 0.2333]], "relaxed_in": "r²SCAN+rVV10", "starting_structure": "a measured one from the Crystallography Open Database"}, "ground_state": {"method": "r²SCAN+rVV10", "program": "dft", "energy_above_hull_meV_per_atom": 0, "magnetic_order": "none"}, "notes_on_the_results": {"notes": ["In r²SCAN+rVV10 the crystal has no gap, or one of under 0.1 eV. Heat that electrons carry, which is most of a good metal's, is left out, and so is their scattering of phonons. In our test, InAs, InSb and black phosphorus, whose calculated gaps are under 0.1 eV, came within 13% of their measured conductivities. Cu, TiC and θ-TaN came within 15% of the lattice's part in published calculations that have that scattering, but W was 4 times as high. Al was about 2 to 3.5 times as high as published even without it.", "The conductivity would be 26% higher without four-phonon scattering, and 5% lower in the relaxation-time approximation.", "Our own correction for the longest sound waves, which phono3py's mesh samples poorly, gives 2% of the conductivity.", "A separate calculation of its harmonic spectrum, by frozen waves, found no imaginary mode at its own wavevectors."]}, "run_times": {"this_property": ["Drawing of randomly displaced supercells: 1 s on 4 vCPUs (AMD EPYC).", "r²SCAN+rVV10 single point, 90 runs: from 9 s (16 atoms, 36 k-points) to 1.9 min (28 atoms, 36 k-points) on 16 vCPUs, summing to 54 min.", "phono3py and FourPhonon, phonon Boltzmann transport with three-phonon scattering and randomly sampled four-phonon processes, after a fit of force constants to given forces (2 atoms, 11,907 three-phonon q-points): 8.3 min on 16 vCPUs (Intel Xeon).", "Together these used 17 vCPU-hours."]}}